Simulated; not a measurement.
{"formula": "TbFeO3", "space_group": "Pnma", "property": "magnetic ordering temperature, exchange couplings and magnons", "method": {"name": "r²SCAN linear response, with a classical Monte Carlo", "program": "Our DFT code and UppASD 6.0.2", "known_error": "On insulators it came within a fifth of the measured ordering temperature for 10 of 16 in our first test, but within a quarter for only 3 of 11 in a second, where it gave 0.5 to 5 times the measured one."}, "notes": ["The spins are turned slightly, with all the electrons free to relax, and the energy is mapped on E = −Σ J e·e over pairs of unit vectors, so a positive J favours parallel spins.", "The magnons are from linear spin-wave theory without anisotropy.", "The response is on a k-mesh of 96 points, with 212 empty bands and a smearing of 0.05 eV.", "The response leaves out the U with which the crystal was relaxed.", "The Curie–Weiss temperature is much rougher than an ordering temperature, and can have the wrong sign where couplings compete.", "A coupling's neighbours are the number of such pairs that an atom of its first site has, on average.", "With the same couplings, quantum spins S would have mean-field and Curie–Weiss temperatures (S + 1)/S times as large as these classical ones.", "For Cr, Mn, Fe and Ni, r²SCAN's couplings are about 1.1 to 1.7 times too strong (judging by Alaei et al., arXiv:2504.15764). Classical spins order too low, which partly hides that in the temperature.", "The remaining notes are on the crystal's structure and ground state.", "Tb is calculated as trivalent, with its 4f electrons held in the core, so their moment and levels are left out. Its PAW file is pslibrary's, regenerated with an added f projector that was set by agreement with VASP.", "Tb's filled 4f level can really lie above the anions' bands, and narrow the gap greatly.", "In our tests on oxides, the gap in r²SCAN with a U missed measured ones by 0.5 eV on average, and was about as often too wide as too narrow.", "r²SCAN+U can choose the wrong magnetic order, or give one to a crystal that really has none."], "caution": "The crystal's structure or ground state is in some doubt; see the notes after the results.", "structure": {"cell": {"a": 5.61, "b": 7.638, "c": 5.297}, "sites": [["Tb", "4c", 0.0681, 0.25, 0.4812], ["Fe", "4a", 0, 0, 0], ["O", "4c", 0.462, 0.25, 0.6096], ["O", "8d", 0.1967, 0.5566, 0.6942]], "relaxed_in": "r²SCAN+U (U = 2.5 eV on Fe)", "starting_structure": "a measured one from the Crystallography Open Database"}, "values": {"neel_temperature_without_4f_moments_K": 616, "mean_field_temperature_without_4f_moments_K": 837, "curie_weiss_temperature_without_4f_moments_K": -780, "model_keeps_the_order": true, "magnon_bandwidth_meV": 96, "fastest_magnon_speed_km_per_s": 33, "mean_spins_with_what_they_induce_μB": {"Fe": 4.73}, "chief_couplings": [{"pair": "Fe–Fe", "distance_Å": 3.82, "neighbours": 2, "spins": "opposed", "J_meV": -32.5}, {"pair": "Fe–Fe", "distance_Å": 3.86, "neighbours": 4, "spins": "opposed", "J_meV": -35.5}, {"pair": "Fe–Fe", "distance_Å": 7.72, "neighbours": 4, "spins": "parallel", "J_meV": 1.3}]}, "measured": ["The measured magnetic order of its Tb atoms is antiferromagnetic, with Fe in a G-type pattern and Tb also antiferromagnetic, by neutron diffraction, on a single crystal (Artyukhin et al., arXiv:1103.4275, 2011). The calculation holds the 4f electrons of Tb in the core, and so leaves out their moments.", "A real order can be non-collinear, or repeat over a longer distance than any of the few arrangements that are calculated."], "ground_state": {"method": "r²SCAN+U", "program": "our DFT code", "energy_above_hull_meV_per_atom": 0, "magnetic_order_without_4f_moments": "antiferromagnetic"}, "notes_on_the_results": {"notes": ["In this calculation it is an insulator. The 4f spins of Tb are left out, since those electrons are held in the core. So these results are for the other spins alone. In the real crystal the 4f spins couple to those, which can change the order, its temperature and its magnons, most where the other spins' own couplings are weak.", "All of one atom's couplings add up to: Fe +216 meV. In such a sum each counts as positive where it favours this order. The model fades them out between 7 and 14 Å, and each sum is of the faded ones, though the chief couplings are given whole. In the model, parallel spins lie 209 meV per spin above this order, with the structure held.", "In the model this order is stable against every small turn, so no spiral, canting or other order lies lower.", "The remaining notes are on the crystal's structure and ground state.", "Learned potentials relaxed some other structures of this formula and put them higher, and DFT didn't calculate them, so one may still be lower."]}, "run_times": {"this_property": ["Our DFT code, r²SCAN single point (20 atoms, 72 k-points, spin-polarised, light settings): 7 s on 16 vCPUs (AMD EPYC).", "Our DFT code, r²SCAN single point with exchange couplings (20 atoms, 96 k-points, spin-polarised): 6.4 min on 16 vCPUs (AMD EPYC).", "UppASD, classical Heisenberg Monte Carlo temperature scan with the model's ground state and spin waves (4 spins and 396 couplings per cell, supercells of some thousands of spins): 20 s on 16 vCPUs (Intel Xeon).", "Together these used 1.8 vCPU-hours."]}}